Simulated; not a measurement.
{"series": "a proton's hop in amorphous SiO₂, towards the channel's middle, in a stack of amorphous SiO₂ on rutile SnO₂(101), by its depth at interface 1, rutile SnO₂(101) under amorphous SiO₂", "what_changes": "its depth, and with it the local bonds and strain, which differ from site to site", "about": "These values are gathered from the members' own records, and the series may have further members that aren't given here. A pair of members is compared in the methods that have both. The methods disagree on it if two put it in opposite orders, each by more than any stated margin, and it's otherwise too close to tell if one is within that margin. Signs are counted likewise. A percentage is null where the mean size is within the margin. Agreement between methods doesn't show that they're right.", "quantities": [{"quantity": "the barrier from the start, in eV", "methods_and_checks": ["Plane-wave PAW DFT, with waves that fade out about a cutoff of 510 eV and end at 561, the one k-point (¼, ¼, ¼) and 0.01 eV of Gaussian smearing. A learned potential proposed each route, and r²SCAN and HSE06 each relaxed its ends and its elastic band, unless a member's note says otherwise. The other hybrids are single points on HSE06's path, and the other functionals on r²SCAN's. Each member has its own lowest route, so the partner atoms can differ, as well as what the series changes. A route has a start and an end. Each is this route's own local minimum, with the reactants or the products side by side, and their lowest form can lie well under it. Against 10 measured activation energies of H₂'s reaction with dangling bonds and of the H's loss, with zero-point terms, HSE06 was 0.35 eV off on average (16% of their size). That missed our marks, but beat predicting no change between like cases. The others' mean misses were: HISS 0.36 eV (17%), r²SCAN 0.39 eV (18%). At the Si and Ge of a channel, its barriers counted from H₂ in the gas were on average 0.33 eV too low (21%), and its energies to free an H atom 0.48 eV too high (18%). Some of the measured barriers count from H₂ dissolved in the oxide, which could move that first error by 0.1 eV (6%) either way. Those are all in Si, SiGe, SiC or SiO₂, and no other material's, passivant's or step's energy was checked. On amorphous SiO₂ on rutile SnO₂(101): In HSE06 the clean stack has filled states on O up to 0.5 eV over the crystal's valence edge, which can take a hole from a defect."], "members": [{"member": "at a depth of -0.3 Å (O227, which was bonded to two Sn and one Si)", "note": "In r²SCAN another route's start, with the reactants placed otherwise, lies 0.47 eV under this one's, so the barrier from there is that much higher.", "HSE06": 0.37, "HISS": 0.44, "r²SCAN": 0.33}, {"member": "at a depth of 0.8 Å (O232, which was bonded to one Si and one Sn)"}, {"member": "at a depth of 1.9 Å (O244, which was bonded to two Si)"}, {"member": "at a depth of 3.7 Å (O250, which was bonded to two Si)", "note": "In HSE06 and r²SCAN the top still has the start's bonds unstretched. They change between other images, where a top of their own wasn't climbed, and could be higher. In r²SCAN another route's start, with the reactants placed otherwise, lies 0.19 eV under this one's, so the barrier from there is that much higher.", "HSE06": 0.58, "HISS": 0.58, "r²SCAN": 0.56}, {"member": "at a depth of 5.8 Å (O234, which was bonded to two Si)", "HSE06": 0.56, "HISS": 0.63, "r²SCAN": 0.55}]}, {"quantity": "the reverse barrier, in eV", "methods_and_checks": ["Plane-wave PAW DFT, with waves that fade out about a cutoff of 510 eV and end at 561, the one k-point (¼, ¼, ¼) and 0.01 eV of Gaussian smearing. A learned potential proposed each route, and r²SCAN and HSE06 each relaxed its ends and its elastic band, unless a member's note says otherwise. The other hybrids are single points on HSE06's path, and the other functionals on r²SCAN's. Each member has its own lowest route, so the partner atoms can differ, as well as what the series changes. A route has a start and an end. Each is this route's own local minimum, with the reactants or the products side by side, and their lowest form can lie well under it. Against 10 measured activation energies of H₂'s reaction with dangling bonds and of the H's loss, with zero-point terms, HSE06 was 0.35 eV off on average (16% of their size). That missed our marks, but beat predicting no change between like cases. The others' mean misses were: HISS 0.36 eV (17%), r²SCAN 0.39 eV (18%). At the Si and Ge of a channel, its barriers counted from H₂ in the gas were on average 0.33 eV too low (21%), and its energies to free an H atom 0.48 eV too high (18%). Some of the measured barriers count from H₂ dissolved in the oxide, which could move that first error by 0.1 eV (6%) either way. Those are all in Si, SiGe, SiC or SiO₂, and no other material's, passivant's or step's energy was checked. On amorphous SiO₂ on rutile SnO₂(101): In HSE06 the clean stack has filled states on O up to 0.5 eV over the crystal's valence edge, which can take a hole from a defect."], "members": [{"member": "at a depth of -0.3 Å (O227, which was bonded to two Sn and one Si)", "note": "In r²SCAN another route's start, with the reactants placed otherwise, lies 0.47 eV under this one's, so the barrier from there is that much higher.", "HSE06": 1.19, "HISS": 1.27}, {"member": "at a depth of 0.8 Å (O232, which was bonded to one Si and one Sn)", "HSE06": 0.95, "HISS": 1.06, "r²SCAN": 0.93}, {"member": "at a depth of 1.9 Å (O244, which was bonded to two Si)", "HSE06": 0.33, "HISS": 0.37, "r²SCAN": 0.32}, {"member": "at a depth of 3.7 Å (O250, which was bonded to two Si)", "note": "In HSE06 and r²SCAN the top still has the start's bonds unstretched. They change between other images, where a top of their own wasn't climbed, and could be higher. In r²SCAN another route's start, with the reactants placed otherwise, lies 0.19 eV under this one's, so the barrier from there is that much higher.", "HISS": 1.2, "r²SCAN": 1.19}, {"member": "at a depth of 5.8 Å (O234, which was bonded to two Si)", "HSE06": 1.06, "HISS": 1.13, "r²SCAN": 1.05}]}, {"quantity": "the reaction energy, in eV", "methods_and_checks": ["Plane-wave PAW DFT, with waves that fade out about a cutoff of 510 eV and end at 561, the one k-point (¼, ¼, ¼) and 0.01 eV of Gaussian smearing. A learned potential proposed each route, and r²SCAN and HSE06 each relaxed its ends and its elastic band, unless a member's note says otherwise. The other hybrids are single points on HSE06's path, and the other functionals on r²SCAN's. Each member has its own lowest route, so the partner atoms can differ, as well as what the series changes. A route has a start and an end. Each is this route's own local minimum, with the reactants or the products side by side, and their lowest form can lie well under it. Against 10 measured activation energies of H₂'s reaction with dangling bonds and of the H's loss, with zero-point terms, HSE06 was 0.35 eV off on average (16% of their size). That missed our marks, but beat predicting no change between like cases. The others' mean misses were: HISS 0.36 eV (17%), r²SCAN 0.39 eV (18%). At the Si and Ge of a channel, its barriers counted from H₂ in the gas were on average 0.33 eV too low (21%), and its energies to free an H atom 0.48 eV too high (18%). Some of the measured barriers count from H₂ dissolved in the oxide, which could move that first error by 0.1 eV (6%) either way. Those are all in Si, SiGe, SiC or SiO₂, and no other material's, passivant's or step's energy was checked. On amorphous SiO₂ on rutile SnO₂(101): In HSE06 the clean stack has filled states on O up to 0.5 eV over the crystal's valence edge, which can take a hole from a defect."], "members": [{"member": "at a depth of -0.3 Å (O227, which was bonded to two Sn and one Si)", "note": "In r²SCAN another route's start, with the reactants placed otherwise, lies 0.47 eV under this one's, so the barrier from there is that much higher.", "HSE06": -0.82, "HISS": -0.83, "r²SCAN": -0.84}, {"member": "at a depth of 0.8 Å (O232, which was bonded to one Si and one Sn)", "HSE06": 0.73, "HISS": 0.75, "r²SCAN": 0.73}, {"member": "at a depth of 1.9 Å (O244, which was bonded to two Si)", "HSE06": 0.75, "HISS": 0.81, "r²SCAN": 0.76}, {"member": "at a depth of 3.7 Å (O250, which was bonded to two Si)", "note": "In HSE06 and r²SCAN the top still has the start's bonds unstretched. They change between other images, where a top of their own wasn't climbed, and could be higher. In r²SCAN another route's start, with the reactants placed otherwise, lies 0.19 eV under this one's, so the barrier from there is that much higher.", "HSE06": -0.6, "HISS": -0.62, "r²SCAN": -0.63}, {"member": "at a depth of 5.8 Å (O234, which was bonded to two Si)", "HSE06": -0.5, "HISS": -0.5, "r²SCAN": -0.5}], "agreement": {"margin": 0.05, "all methods": {"on_each_member's_sign": {"agree": 5, "disagree": 0}, "on_each_pair's_order": {"agree": 9, "disagree": 0, "too_close_to_tell": 1}}, "HISS against HSE06": {"on_each_member's_sign": {"agree": 5, "disagree": 0}, "on_each_pair's_order": {"agree": 9, "disagree": 0, "too_close_to_tell": 1}, "mean_difference": 0.01, "mean_absolute_difference_as_percent_of_the_mean_size": 3.2, "mean_absolute_difference_in_changes_between_members_as_percent_of_their_mean_size": 4.3}, "r²SCAN against HSE06": {"on_each_member's_sign": {"agree": 5, "disagree": 0}, "on_each_pair's_order": {"agree": 9, "disagree": 0, "too_close_to_tell": 1}, "mean_difference": -0.008, "mean_absolute_difference_as_percent_of_the_mean_size": 1.8, "mean_absolute_difference_in_changes_between_members_as_percent_of_their_mean_size": 2.2}}}]}